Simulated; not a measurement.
{"material": "Mo₈P₅ on AlN(10-10)", "family": "contacts to nitride semiconductors", "design": {"semiconductor": "AlN", "face": "(10-10)", "contact": "Mo8P5"}, "name": "Mo₈P₅ on AlN(10-10)", "semiconductor": "AlN", "semiconductor_face": "(10-10)", "contact": "Mo8P5", "contact_structure": "relaxed from COD 1527600", "contact_space_group": "Pm", "spin": "none, so any magnetic order is left out", "terminating_element": null, "segregated_element": null, "method": "Periodic cells of alternating semiconductor and contact, each with two interfaces and its own orientation of the contact, which takes the strain. The learned potential PET-MAD chose each cell's endings and arrangement. Our DFT code then relaxed all but the semiconductor's middle in r²SCAN (PAW, 480 eV). A barrier joins r²SCAN's Fermi level to the bulk's HSE06 band edges through the electrostatic potential in that middle, with spin–orbit coupling in the valence edge. It and the interface energy are means of the cell's two interfaces. The interface energy is against the bulk semiconductor and the strained contact, whose strain energy is the learned potential's, at the chemical potentials given, which are in the middle of any range that is left free, and against the pure element for any added atoms. That with no reservoir has each cell at the potentials that favour it least, of those that the two crystals allow. A relaxation has settled once its forces are under 0.12 eV/Å and the next step promises under 0.03 eV, or once they are under 0.35 eV/Å and two steps have gained under 0.03 eV.", "check_against_measurements": {"summary": "This method failed its comparison with measurements on such contacts. Against published electron barriers of 13 contacts on GaN and AlN, it was 1.16 eV off (root mean square), though studies of n-type and p-type layers differ by more than that among themselves. Within one study, the difference between two contacts was 1.00 eV off, which is worse than the 0.42 eV of predicting none. AlGaN₂, BN, most compounds and interface energies are unchecked. That comparison came before the search was made to favour stoichiometric faces, and a rerun of most of its cases was still worse than predicting none. The calculated gaps of GaN and AlN are 3.15 and 5.61 eV, against a measured 3.43 (Liu et al., MRS Proceedings) and 6.02 (Physical Review B 82, 075208, 2010). So these values are this method's, and aren't known to be a real contact's.", "properties": {}}, "notes": ["every interface is clean and at 0 K; the search lets the outer 3 to 4 Å of each crystal mix, which for a reactive metal can take up most or all of the contact, as that may be only 11 Å thick", "the search is short and can miss the lowest arrangement, and the barriers have no image lowering or band bending", "the k-mesh is shifted to leave out the zone's centre, so states at a band's very edge aren't sampled; a negative barrier means that the Fermi level lies in the band, and its size is rough", "VASP supplied the band edges' small steps from the k-mesh to the true extrema, and the spin–orbit shift", "in choosing the cells, any more or less N than a stoichiometric face has was priced at whichever end of the semiconductor's range of chemical potentials favours it least"], "electron_barrier_eV": 2.38, "hole_barrier_eV": 3.23, "hse06_band_gap_eV": 5.61, "interface_energy_J_per_m2": 2.2, "interface_energy_with_no_reservoir_J_per_m2": 2.45, "values_are": "means over the cells", "cells_without_a_result": 0, "barrier_standard_error_eV": 0.14, "barrier_standard_error_is": "from the 0.27 eV by which such a contact's cells usually scatter", "chemical_potentials_against_the_elements_eV": {"Al": -1.63, "N": -1.63, "Mo": -0.42, "P": -0.67}, "cells": [{"contact_face": "(10-1)", "contact_strains_percent": [4.7, -3.0], "area_angstrom2": 61.8, "formula": "Al72Mo34N72P24", "electron_barrier_eV": 2.32, "hole_barrier_eV": 3.28, "interface_energy_J_per_m2": 2.19, "rough_electron_barriers_at_the_semiconductors_upper_and_lower_faces_from_the_field_in_its_middle_eV": [2.6, 2.05], "k_mesh": [4, 4, 1], "largest_force_eV_per_angstrom": 0.114, "relaxation_settled": true, "thickest_mixed_layer_angstrom": 0.0, "contact_atoms": 58, "contact_atoms_over_3.6_angstrom_from_the_semiconductors": 38, "structure_from_the_learned_potential": {"lattice_angstrom": [[6.212, 0.0, 0.0], [0.0, 9.947, 0.0], [1.544, -2.878, 38.234]], "species": ["Mo", "Mo", "Mo", "Mo", "Mo", "Mo", "Mo", "Mo", "P", "P", "P", "P", "Mo", "Mo", "P", "P", "Al", "Al", "N", "N", "Al", "Al", "N", "N", "N", "N", "Al", "Al", "N", "N", "Al", "Al", "N", "N", "Al", "Al", "Al", "Al", "N", "N", "N", "N", "N", "N", "Al", "Al", "Al", "Al", "Al", "N", "Al", "N", "Al", "N", "Al", "N", "Al", "N", "Al", "N", "Al", "N", "Al", "N", "Al", "N", "Al", "N", "Al", "N", "Al", "N", "Al", "N", "Al", "N", "Al", "N", "Al", "N", "Al", "N", "Al", "N", "Al", "N", "Al", "N", "Al", "N", "Al", "N", "Al", "N", "Al", "N", "Al", "N", "Al", "N", "Al", "N", "Al", "N", "Al", "N", "Al", "N", "Al", "N", "Al", "N", "Al", "N", "Al", "N", "Al", "N", "Al", "N", "Al", "N", "Al", "N", "Al", "N", "Al", "N", "Al", "Al", "Al", "Al", "N", "N", "N", "N", "N", "N", "Al", "Al", "Al", "Al", "N", "N", "Al", "Al", "N", "N", "Al", "Al", "N", "N", "N", "N", "Al", "Al", "N", "N", "Al", "Al", "P", "P", "Mo", "Mo", "P", "P", "Mo", "Mo", "Mo", "Mo", "P", "P", "Mo", "Mo", "P", "P", "Mo", "Mo", "Mo", "Mo", "Mo", "Mo", "Mo", "Mo", "P", "P", "Mo", "Mo", "P", "P", "P", "P", "Mo", "Mo", "Mo", "Mo", "P", "P", "Mo", "Mo", "P", "P"], "cartesian_positions_angstrom": [[0.009, 9.637, -15.941], [3.115, 9.638, -15.94], [4.666, 7.289, -15.357], [1.563, 7.289, -15.357], [4.668, 2.117, -14.64], [1.559, 2.116, -14.64], [3.114, 4.717, -14.496], [0.008, 4.73, -14.489], [4.67, 9.776, -13.967], [1.56, 9.776, -13.966], [4.657, 6.089, -13.217], [1.568, 6.089, -13.218], [0.009, 8.1, -13.217], [3.115, 8.112, -13.212], [6.214, 2.915, -12.999], [3.108, 2.909, -12.999], [-0.004, 5.11, -11.297], [3.102, 5.109, -11.295], [0.0, 3.142, -11.278], [3.106, 3.142, -11.278], [6.21, 9.872, -11.156], [3.104, 9.875, -11.154], [-0.0, 8.039, -11.051], [3.105, 8.042, -11.048], [4.658, 0.638, -10.375], [1.55, 0.638, -10.375], [4.659, 2.511, -10.341], [1.552, 2.511, -10.341], [1.55, 5.54, -10.307], [4.656, 5.54, -10.307], [4.658, 7.444, -10.249], [1.552, 7.444, -10.249], [4.658, 3.076, -8.569], [1.552, 3.076, -8.569], [4.658, 9.95, -8.506], [1.552, 9.95, -8.506], [1.552, 4.97, -8.496], [4.658, 4.97, -8.496], [4.658, 8.06, -8.484], [1.552, 8.06, -8.484], [3.105, 0.605, -7.646], [6.211, 0.605, -7.646], [3.104, 5.564, -7.628], [-0.001, 5.564, -7.628], [6.211, 2.495, -7.629], [3.105, 2.495, -7.629], [3.105, 7.468, -7.593], [6.211, 7.468, -7.593], [3.106, 0.014, -5.818], [3.106, 8.065, -5.825], [3.106, 4.985, -5.814], [3.106, 3.086, -5.851], [6.212, 0.014, -5.818], [6.212, 8.065, -5.825], [6.212, 4.985, -5.814], [6.212, 3.086, -5.851], [1.553, 7.475, -4.931], [1.553, 5.576, -4.931], [1.553, 2.501, -4.931], [1.553, 0.602, -4.931], [4.659, 7.475, -4.931], [4.659, 5.576, -4.931], [4.659, 2.501, -4.931], [4.659, 0.602, -4.931], [4.659, 0.014, -3.138], [4.659, 8.062, -3.138], [4.659, 4.988, -3.138], [4.659, 3.089, -3.138], [1.553, 0.014, -3.138], [1.553, 8.062, -3.138], [1.553, 4.988, -3.138], [1.553, 3.089, -3.138], [3.106, 7.475, -2.242], [3.106, 5.576, -2.242], [3.106, 2.501, -2.242], [3.106, 0.602, -2.242], [6.212, 7.475, -2.242], [6.212, 5.576, -2.242], [6.212, 2.501, -2.242], [6.212, 0.602, -2.242], [6.212, 0.014, -0.448], [6.212, 8.062, -0.448], [6.212, 4.988, -0.448], [6.212, 3.089, -0.448], [3.106, 0.014, -0.448], [3.106, 8.062, -0.448], [3.106, 4.988, -0.448], [3.106, 3.089, -0.448], [4.659, 7.475, 0.448], [4.659, 5.576, 0.448], [4.659, 2.501, 0.448], [4.659, 0.602, 0.448], [1.553, 7.475, 0.448], [1.553, 5.576, 0.448], [1.553, 2.501, 0.448], [1.553, 0.602, 0.448], [1.553, 0.014, 2.242], [1.553, 8.062, 2.242], [1.553, 4.988, 2.242], [1.553, 3.089, 2.242], [4.659, 0.014, 2.242], [4.659, 8.062, 2.242], [4.659, 4.988, 2.242], [4.659, 3.089, 2.242], [6.212, 7.475, 3.138], [6.212, 5.576, 3.138], [6.212, 2.501, 3.138], [6.212, 0.602, 3.138], [3.106, 7.475, 3.138], [3.106, 5.576, 3.138], [3.106, 2.501, 3.138], [3.106, 0.602, 3.138], [3.106, 0.014, 4.931], [3.106, 8.062, 4.931], [3.106, 4.988, 4.931], [3.106, 3.089, 4.931], [6.212, 0.014, 4.931], [6.212, 8.062, 4.931], [6.212, 4.988, 4.931], [6.212, 3.089, 4.931], [1.553, 7.472, 5.814], [1.553, 5.573, 5.847], [1.553, 2.503, 5.826], [1.553, 0.606, 5.823], [4.659, 7.472, 5.814], [4.658, 5.573, 5.847], [4.659, 2.503, 5.826], [4.659, 0.606, 5.823], [4.66, 9.962, 7.596], [1.554, 9.962, 7.596], [4.66, 4.981, 7.631], [1.554, 4.981, 7.631], [4.66, 8.057, 7.617], [1.554, 8.057, 7.617], [1.555, 3.091, 7.646], [4.661, 3.091, 7.646], [0.001, 0.603, 8.487], [3.107, 0.603, 8.487], [3.107, 7.466, 8.487], [6.213, 7.466, 8.487], [0.002, 2.497, 8.53], [3.108, 2.497, 8.53], [3.107, 5.571, 8.561], [0.001, 5.571, 8.561], [0.002, 9.963, 10.258], [3.108, 9.963, 10.258], [3.108, 8.043, 10.292], [0.002, 8.043, 10.292], [0.002, 4.994, 10.339], [3.108, 4.994, 10.339], [0.004, 3.121, 10.378], [3.11, 3.121, 10.378], [1.554, 0.632, 11.072], [4.66, 0.632, 11.072], [4.661, 7.553, 11.254], [1.555, 7.553, 11.254], [4.661, 5.606, 11.301], [1.555, 5.606, 11.301], [1.557, 2.488, 11.292], [4.663, 2.488, 11.292], [1.551, 4.936, 12.983], [4.657, 4.936, 12.983], [1.554, 0.229, 13.14], [4.66, 0.229, 13.14], [3.107, 8.333, 13.241], [6.213, 8.333, 13.241], [6.21, 3.207, 13.935], [3.104, 3.207, 13.935], [3.104, 6.088, 14.504], [6.21, 6.088, 14.504], [4.658, 1.514, 15.071], [1.552, 1.514, 15.071], [3.106, 9.281, 15.476], [6.212, 9.281, 15.476], [4.658, 7.475, 15.764], [1.552, 7.475, 15.764], [1.555, 4.365, 16.108], [4.661, 4.365, 16.108], [3.104, 1.944, 16.786], [6.21, 1.944, 16.786], [3.104, 6.821, 17.434], [6.21, 6.821, 17.434], [4.659, 9.484, 17.875], [1.553, 9.483, 17.875], [3.106, 4.451, 17.98], [6.212, 4.451, 17.98], [4.659, 2.876, 19.007], [1.553, 2.876, 19.007], [3.104, 0.844, 19.154], [6.21, 0.844, 19.154], [4.658, 7.137, 19.341], [1.552, 7.137, 19.341], [3.108, 5.502, 20.192], [0.001, 5.502, 20.192], [3.104, 8.633, 20.459], [6.21, 8.633, 20.459], [4.658, 3.731, 21.231], [1.552, 3.732, 21.231], [3.104, 1.7, 21.401], [6.211, 1.7, 21.401], [4.656, 9.856, 21.879], [1.551, 9.858, 21.878]]}, "structure_relaxed_in_r2scan": {"lattice_angstrom": [[6.212, 0.0, 0.0], [0.0, 9.947, 0.0], [1.551, -2.747, 38.141]], "species": ["Mo", "Mo", "Mo", "Mo", "Mo", "Mo", "Mo", "Mo", "P", "P", "P", "P", "Mo", "Mo", "P", "P", "Al", "Al", "N", "N", "Al", "Al", "N", "N", "N", "N", "Al", "Al", "N", "N", "Al", "Al", "N", "N", "Al", "Al", "Al", "Al", "N", "N", "N", "N", "N", "N", "Al", "Al", "Al", "Al", "Al", "N", "Al", "N", "Al", "N", "Al", "N", "Al", "N", "Al", "N", "Al", "N", "Al", "N", "Al", "N", "Al", "N", "Al", "N", "Al", "N", "Al", "N", "Al", "N", "Al", "N", "Al", "N", "Al", "N", "Al", "N", "Al", "N", "Al", "N", "Al", "N", "Al", "N", "Al", "N", "Al", "N", "Al", "N", "Al", "N", "Al", "N", "Al", "N", "Al", "N", "Al", "N", "Al", "N", "Al", "N", "Al", "N", "Al", "N", "Al", "N", "Al", "N", "Al", "N", "Al", "N", "Al", "N", "Al", "N", "Al", "Al", "Al", "Al", "N", "N", "N", "N", "N", "N", "Al", "Al", "Al", "Al", "N", "N", "Al", "Al", "N", "N", "Al", "Al", "N", "N", "N", "N", "Al", "Al", "N", "N", "Al", "Al", "P", "P", "Mo", "Mo", "P", "P", "Mo", "Mo", "Mo", "Mo", "P", "P", "Mo", "Mo", "P", "P", "Mo", "Mo", "Mo", "Mo", "Mo", "Mo", "Mo", "Mo", "P", "P", "Mo", "Mo", "P", "P", "P", "P", "Mo", "Mo", "Mo", "Mo", "P", "P", "Mo", "Mo", "P", "P"], "cartesian_positions_angstrom": [[0.001, 9.561, -15.889], [3.107, 9.561, -15.887], [4.656, 7.258, -15.293], [1.559, 7.258, -15.293], [4.666, 2.066, -14.599], [1.548, 2.066, -14.599], [3.107, 4.699, -14.483], [0.001, 4.754, -14.45], [4.667, 9.751, -13.884], [1.547, 9.751, -13.883], [4.621, 6.098, -13.176], [1.594, 6.098, -13.176], [0.002, 8.099, -13.143], [3.107, 8.129, -13.125], [6.213, 2.923, -13.004], [3.107, 2.899, -13.004], [-0.0, 5.124, -11.302], [3.106, 5.123, -11.3], [0.0, 3.16, -11.272], [3.106, 3.16, -11.274], [6.212, 9.903, -11.217], [3.106, 9.919, -11.208], [0.0, 8.075, -10.976], [3.106, 8.096, -10.965], [4.663, 0.658, -10.376], [1.549, 0.658, -10.376], [4.66, 2.522, -10.36], [1.552, 2.522, -10.36], [1.553, 5.563, -10.294], [4.658, 5.563, -10.294], [4.658, 7.46, -10.233], [1.555, 7.461, -10.233], [4.659, 3.089, -8.567], [1.553, 3.089, -8.567], [4.66, 9.96, -8.545], [1.552, 9.96, -8.545], [1.552, 4.986, -8.511], [4.66, 4.986, -8.51], [4.66, 8.07, -8.451], [1.552, 8.07, -8.451], [3.106, 0.611, -7.648], [6.212, 0.611, -7.647], [3.106, 5.571, -7.617], [0.0, 5.57, -7.615], [6.212, 2.5, -7.643], [3.106, 2.5, -7.643], [3.106, 7.478, -7.591], [6.212, 7.478, -7.59], [3.106, 0.018, -5.837], [3.106, 8.068, -5.81], [3.106, 4.986, -5.825], [3.106, 3.086, -5.846], [6.212, 0.017, -5.836], [6.212, 8.068, -5.809], [6.212, 4.986, -5.824], [6.212, 3.086, -5.846], [1.553, 7.475, -4.931], [1.553, 5.576, -4.931], [1.553, 2.501, -4.931], [1.553, 0.602, -4.931], [4.659, 7.475, -4.931], [4.659, 5.576, -4.931], [4.659, 2.501, -4.931], [4.659, 0.602, -4.931], [4.659, 0.014, -3.138], [4.659, 8.062, -3.138], [4.659, 4.988, -3.138], [4.659, 3.089, -3.138], [1.553, 0.014, -3.138], [1.553, 8.062, -3.138], [1.553, 4.988, -3.138], [1.553, 3.089, -3.138], [3.106, 7.475, -2.242], [3.106, 5.576, -2.242], [3.106, 2.501, -2.242], [3.106, 0.602, -2.242], [6.212, 7.475, -2.242], [6.212, 5.576, -2.242], [6.212, 2.501, -2.242], [6.212, 0.602, -2.242], [6.212, 0.014, -0.448], [6.212, 8.062, -0.448], [6.212, 4.988, -0.448], [6.212, 3.089, -0.448], [3.106, 0.014, -0.448], [3.106, 8.062, -0.448], [3.106, 4.988, -0.448], [3.106, 3.089, -0.448], [4.659, 7.475, 0.448], [4.659, 5.576, 0.448], [4.659, 2.501, 0.448], [4.659, 0.602, 0.448], [1.553, 7.475, 0.448], [1.553, 5.576, 0.448], [1.553, 2.501, 0.448], [1.553, 0.602, 0.448], [1.553, 0.014, 2.242], [1.553, 8.062, 2.242], [1.553, 4.988, 2.242], [1.553, 3.089, 2.242], [4.659, 0.014, 2.242], [4.659, 8.062, 2.242], [4.659, 4.988, 2.242], [4.659, 3.089, 2.242], [6.212, 7.475, 3.138], [6.212, 5.576, 3.138], [6.212, 2.501, 3.138], [6.212, 0.602, 3.138], [3.106, 7.475, 3.138], [3.106, 5.576, 3.138], [3.106, 2.501, 3.138], [3.106, 0.602, 3.138], [3.106, 0.014, 4.931], [3.106, 8.062, 4.931], [3.106, 4.988, 4.931], [3.106, 3.089, 4.931], [6.212, 0.014, 4.931], [6.212, 8.062, 4.931], [6.212, 4.988, 4.931], [6.212, 3.089, 4.931], [1.553, 7.471, 5.828], [1.553, 5.572, 5.843], [1.553, 2.503, 5.84], [1.553, 0.606, 5.808], [4.659, 7.471, 5.828], [4.659, 5.572, 5.843], [4.659, 2.503, 5.84], [4.659, 0.606, 5.808], [4.659, 9.962, 7.594], [1.553, 9.962, 7.594], [4.659, 4.981, 7.645], [1.553, 4.981, 7.645], [4.659, 8.055, 7.616], [1.553, 8.055, 7.616], [1.553, 3.091, 7.643], [4.659, 3.091, 7.643], [-0.0, 0.603, 8.456], [3.106, 0.603, 8.456], [3.106, 7.469, 8.512], [6.212, 7.469, 8.512], [-0.0, 2.497, 8.552], [3.106, 2.497, 8.552], [3.106, 5.574, 8.562], [-0.0, 5.574, 8.562], [-0.0, 9.95, 10.241], [3.106, 9.95, 10.241], [3.106, 8.042, 10.297], [-0.0, 8.042, 10.297], [-0.0, 5.0, 10.361], [3.106, 5.0, 10.361], [-0.0, 3.135, 10.362], [3.106, 3.135, 10.362], [1.553, 0.644, 10.988], [4.659, 0.644, 10.988], [4.659, 7.566, 11.287], [1.553, 7.566, 11.287], [4.659, 5.611, 11.306], [1.553, 5.611, 11.306], [1.553, 2.481, 11.279], [4.659, 2.481, 11.279], [1.553, 5.013, 13.021], [4.659, 5.013, 13.021], [1.553, 0.283, 13.065], [4.659, 0.283, 13.065], [3.106, 8.425, 13.231], [6.212, 8.425, 13.231], [6.211, 3.239, 13.93], [3.105, 3.239, 13.93], [3.106, 6.221, 14.456], [6.211, 6.221, 14.456], [4.658, 1.5, 15.03], [1.553, 1.499, 15.029], [3.106, 9.325, 15.489], [6.211, 9.325, 15.489], [4.658, 7.554, 15.774], [1.552, 7.554, 15.774], [1.552, 4.458, 16.065], [4.658, 4.458, 16.065], [3.105, 2.032, 16.701], [6.212, 2.032, 16.701], [3.106, 6.912, 17.454], [6.211, 6.912, 17.454], [4.658, 9.582, 17.821], [1.552, 9.579, 17.82], [3.105, 4.522, 17.909], [6.211, 4.522, 17.909], [4.658, 2.956, 18.986], [1.552, 2.961, 18.986], [3.103, 0.926, 19.115], [6.214, 0.926, 19.115], [4.658, 7.156, 19.323], [1.552, 7.156, 19.322], [3.106, 5.542, 20.173], [-0.001, 5.542, 20.173], [3.106, 8.656, 20.369], [6.211, 8.656, 20.369], [4.659, 3.783, 21.206], [1.553, 3.789, 21.209], [3.101, 1.765, 21.391], [6.216, 1.765, 21.391], [4.658, 9.898, 21.804], [1.552, 9.899, 21.801]]}}, {"contact_face": "(100)", "contact_strains_percent": [5.7, -3.0], "area_angstrom2": 61.8, "formula": "Al72Mo34N72P24", "electron_barrier_eV": 2.32, "hole_barrier_eV": 3.29, "interface_energy_J_per_m2": 2.2, "rough_electron_barriers_at_the_semiconductors_upper_and_lower_faces_from_the_field_in_its_middle_eV": [2.59, 2.05], "k_mesh": [4, 4, 1], "largest_force_eV_per_angstrom": 0.11, "relaxation_settled": true, "thickest_mixed_layer_angstrom": 0.0, "contact_atoms": 58, "contact_atoms_over_3.6_angstrom_from_the_semiconductors": 38, "structure_from_the_learned_potential": {"lattice_angstrom": [[6.212, 0.0, 0.0], [0.0, 9.947, 0.0], [1.544, -2.876, 38.234]], "species": ["Mo", "Mo", "Mo", "Mo", "Mo", "Mo", "Mo", "Mo", "P", "P", "P", "P", "Mo", "Mo", "P", "P", "Al", "Al", "N", "N", "Al", "Al", "N", "N", "N", "N", "Al", "Al", "N", "N", "Al", "Al", "N", "N", "Al", "Al", "Al", "Al", "N", "N", "N", "N", "N", "N", "Al", "Al", "Al", "Al", "Al", "N", "Al", "N", "Al", "N", "Al", "N", "Al", "N", "Al", "N", "Al", "N", "Al", "N", "Al", "N", "Al", "N", "Al", "N", "Al", "N", "Al", "N", "Al", "N", "Al", "N", "Al", "N", "Al", "N", "Al", "N", "Al", "N", "Al", "N", "Al", "N", "Al", "N", "Al", "N", "Al", "N", "Al", "N", "Al", "N", "Al", "N", "Al", "N", "Al", "N", "Al", "N", "Al", "N", "Al", "N", "Al", "N", "Al", "N", "Al", "N", "Al", "N", "Al", "N", "Al", "N", "Al", "N", "Al", "N", "Al", "Al", "Al", "Al", "N", "N", "N", "N", "N", "N", "Al", "Al", "Al", "Al", "N", "N", "Al", "Al", "N", "N", "Al", "Al", "N", "N", "N", "N", "Al", "Al", "N", "N", "Al", "Al", "P", "P", "Mo", "Mo", "P", "P", "Mo", "Mo", "Mo", "Mo", "P", "P", "Mo", "Mo", "P", "P", "Mo", "Mo", "Mo", "Mo", "Mo", "Mo", "Mo", "Mo", "P", "P", "Mo", "Mo", "P", "P", "P", "P", "Mo", "Mo", "Mo", "Mo", "P", "P", "Mo", "Mo", "P", "P"], "cartesian_positions_angstrom": [[0.01, 9.641, -15.94], [3.115, 9.64, -15.941], [4.668, 7.289, -15.357], [1.56, 7.289, -15.357], [1.562, 2.118, -14.638], [4.665, 2.118, -14.638], [0.008, 4.72, -14.494], [3.114, 4.73, -14.489], [1.564, 9.777, -13.967], [4.667, 9.777, -13.967], [4.672, 6.09, -13.217], [1.552, 6.091, -13.217], [3.115, 8.102, -13.217], [0.009, 8.111, -13.213], [3.108, 2.916, -12.998], [0.002, 2.912, -12.998], [3.102, 5.11, -11.296], [-0.004, 5.109, -11.295], [0.0, 3.142, -11.278], [3.106, 3.142, -11.278], [3.104, 9.873, -11.156], [-0.002, 9.875, -11.155], [3.105, 8.04, -11.051], [6.211, 8.042, -11.049], [1.551, 0.638, -10.375], [4.656, 0.638, -10.375], [1.553, 2.512, -10.341], [4.658, 2.512, -10.341], [4.655, 5.541, -10.307], [1.55, 5.541, -10.307], [1.552, 7.444, -10.25], [4.658, 7.444, -10.25], [4.658, 3.076, -8.569], [1.552, 3.076, -8.569], [1.552, 9.951, -8.506], [4.658, 9.951, -8.506], [1.552, 4.971, -8.496], [4.657, 4.971, -8.496], [1.552, 8.06, -8.484], [4.658, 8.06, -8.484], [-0.001, 0.605, -7.646], [3.105, 0.605, -7.646], [3.104, 5.563, -7.628], [-0.002, 5.563, -7.628], [6.211, 2.495, -7.629], [3.105, 2.495, -7.629], [3.105, 7.468, -7.593], [6.211, 7.468, -7.594], [3.106, 0.014, -5.818], [3.106, 8.065, -5.826], [3.106, 4.985, -5.814], [3.106, 3.086, -5.852], [6.212, 0.014, -5.818], [6.212, 8.065, -5.826], [6.212, 4.985, -5.814], [6.212, 3.086, -5.852], [1.553, 7.475, -4.931], [1.553, 5.576, -4.931], [1.553, 2.501, -4.931], [1.553, 0.602, -4.931], [4.659, 7.475, -4.931], [4.659, 5.576, -4.931], [4.659, 2.501, -4.931], [4.659, 0.602, -4.931], [4.659, 0.014, -3.138], [4.659, 8.062, -3.138], [4.659, 4.988, -3.138], [4.659, 3.089, -3.138], [1.553, 0.014, -3.138], [1.553, 8.062, -3.138], [1.553, 4.988, -3.138], [1.553, 3.089, -3.138], [3.106, 7.475, -2.242], [3.106, 5.576, -2.242], [3.106, 2.501, -2.242], [3.106, 0.602, -2.242], [6.212, 7.475, -2.242], [6.212, 5.576, -2.242], [6.212, 2.501, -2.242], [6.212, 0.602, -2.242], [6.212, 0.014, -0.448], [6.212, 8.062, -0.448], [6.212, 4.988, -0.448], [6.212, 3.089, -0.448], [3.106, 0.014, -0.448], [3.106, 8.062, -0.448], [3.106, 4.988, -0.448], [3.106, 3.089, -0.448], [4.659, 7.475, 0.448], [4.659, 5.576, 0.448], [4.659, 2.501, 0.448], [4.659, 0.602, 0.448], [1.553, 7.475, 0.448], [1.553, 5.576, 0.448], [1.553, 2.501, 0.448], [1.553, 0.602, 0.448], [1.553, 0.014, 2.242], [1.553, 8.062, 2.242], [1.553, 4.988, 2.242], [1.553, 3.089, 2.242], [4.659, 0.014, 2.242], [4.659, 8.062, 2.242], [4.659, 4.988, 2.242], [4.659, 3.089, 2.242], [6.212, 7.475, 3.138], [6.212, 5.576, 3.138], [6.212, 2.501, 3.138], [6.212, 0.602, 3.138], [3.106, 7.475, 3.138], [3.106, 5.576, 3.138], [3.106, 2.501, 3.138], [3.106, 0.602, 3.138], [3.106, 0.014, 4.931], [3.106, 8.062, 4.931], [3.106, 4.988, 4.931], [3.106, 3.089, 4.931], [6.212, 0.014, 4.931], [6.212, 8.062, 4.931], [6.212, 4.988, 4.931], [6.212, 3.089, 4.931], [1.553, 7.472, 5.814], [1.553, 5.573, 5.848], [1.553, 2.504, 5.827], [1.553, 0.606, 5.823], [4.659, 7.472, 5.814], [4.658, 5.573, 5.848], [4.659, 2.504, 5.827], [4.659, 0.606, 5.823], [1.554, 9.962, 7.596], [4.66, 9.962, 7.596], [4.66, 4.981, 7.631], [1.554, 4.981, 7.631], [4.66, 8.057, 7.617], [1.554, 8.057, 7.617], [4.661, 3.091, 7.647], [1.555, 3.091, 7.647], [3.107, 0.603, 8.487], [6.212, 0.603, 8.487], [3.107, 7.467, 8.487], [0.001, 7.467, 8.487], [3.108, 2.497, 8.53], [0.002, 2.497, 8.53], [3.107, 5.571, 8.562], [6.212, 5.571, 8.562], [3.108, 9.963, 10.258], [0.002, 9.963, 10.258], [0.002, 8.044, 10.292], [3.108, 8.044, 10.292], [3.108, 4.994, 10.339], [0.002, 4.994, 10.339], [3.11, 3.121, 10.377], [0.004, 3.121, 10.377], [1.554, 0.633, 11.072], [4.66, 0.633, 11.072], [4.661, 7.553, 11.254], [1.555, 7.553, 11.254], [4.661, 5.605, 11.3], [1.555, 5.605, 11.3], [4.663, 2.489, 11.292], [1.557, 2.489, 11.292], [1.551, 4.936, 12.983], [4.657, 4.936, 12.983], [1.555, 0.229, 13.14], [4.66, 0.229, 13.14], [6.213, 8.333, 13.241], [3.107, 8.333, 13.241], [3.104, 3.207, 13.935], [6.21, 3.207, 13.935], [6.21, 6.088, 14.504], [3.104, 6.088, 14.504], [1.552, 1.515, 15.071], [4.658, 1.515, 15.071], [6.212, 9.282, 15.476], [3.106, 9.282, 15.476], [4.658, 7.476, 15.763], [1.552, 7.476, 15.763], [4.661, 4.365, 16.108], [1.555, 4.365, 16.108], [3.104, 1.944, 16.786], [6.21, 1.944, 16.786], [3.104, 6.821, 17.432], [6.21, 6.821, 17.432], [1.553, 9.485, 17.876], [4.659, 9.485, 17.876], [3.106, 4.451, 17.979], [6.212, 4.451, 17.979], [1.553, 2.876, 19.007], [4.659, 2.876, 19.007], [3.104, 0.844, 19.156], [6.21, 0.844, 19.156], [1.552, 7.139, 19.34], [4.658, 7.139, 19.34], [3.107, 5.503, 20.191], [0.002, 5.503, 20.191], [3.104, 8.633, 20.462], [6.21, 8.633, 20.462], [1.552, 3.733, 21.23], [4.658, 3.734, 21.23], [3.105, 1.702, 21.402], [6.21, 1.702, 21.402], [1.55, 9.858, 21.881], [4.656, 9.86, 21.88]]}, "structure_relaxed_in_r2scan": {"lattice_angstrom": [[6.212, 0.0, 0.0], [0.0, 9.947, 0.0], [1.551, -2.746, 38.141]], "species": ["Mo", "Mo", "Mo", "Mo", "Mo", "Mo", "Mo", "Mo", "P", "P", "P", "P", "Mo", "Mo", "P", "P", "Al", "Al", "N", "N", "Al", "Al", "N", "N", "N", "N", "Al", "Al", "N", "N", "Al", "Al", "N", "N", "Al", "Al", "Al", "Al", "N", "N", "N", "N", "N", "N", "Al", "Al", "Al", "Al", "Al", "N", "Al", "N", "Al", "N", "Al", "N", "Al", "N", "Al", "N", "Al", "N", "Al", "N", "Al", "N", "Al", "N", "Al", "N", "Al", "N", "Al", "N", "Al", "N", "Al", "N", "Al", "N", "Al", "N", "Al", "N", "Al", "N", "Al", "N", "Al", "N", "Al", "N", "Al", "N", "Al", "N", "Al", "N", "Al", "N", "Al", "N", "Al", "N", "Al", "N", "Al", "N", "Al", "N", "Al", "N", "Al", "N", "Al", "N", "Al", "N", "Al", "N", "Al", "N", "Al", "N", "Al", "N", "Al", "N", "Al", "Al", "Al", "Al", "N", "N", "N", "N", "N", "N", "Al", "Al", "Al", "Al", "N", "N", "Al", "Al", "N", "N", "Al", "Al", "N", "N", "N", "N", "Al", "Al", "N", "N", "Al", "Al", "P", "P", "Mo", "Mo", "P", "P", "Mo", "Mo", "Mo", "Mo", "P", "P", "Mo", "Mo", "P", "P", "Mo", "Mo", "Mo", "Mo", "Mo", "Mo", "Mo", "Mo", "P", "P", "Mo", "Mo", "P", "P", "P", "P", "Mo", "Mo", "Mo", "Mo", "P", "P", "Mo", "Mo", "P", "P"], "cartesian_positions_angstrom": [[0.001, 9.561, -15.887], [3.107, 9.561, -15.889], [4.665, 7.258, -15.293], [1.55, 7.258, -15.293], [1.561, 2.066, -14.599], [4.654, 2.066, -14.599], [0.001, 4.699, -14.483], [3.107, 4.755, -14.45], [1.561, 9.751, -13.884], [4.653, 9.751, -13.883], [4.7, 6.098, -13.176], [1.515, 6.098, -13.176], [3.107, 8.099, -13.143], [0.001, 8.129, -13.125], [3.107, 2.923, -13.004], [0.001, 2.899, -13.004], [3.106, 5.123, -11.302], [0.0, 5.122, -11.3], [0.0, 3.159, -11.274], [3.106, 3.16, -11.272], [3.106, 9.903, -11.217], [0.0, 9.919, -11.208], [3.106, 8.075, -10.976], [6.212, 8.096, -10.965], [1.558, 0.658, -10.376], [4.655, 0.658, -10.376], [1.554, 2.522, -10.359], [4.658, 2.522, -10.359], [4.659, 5.563, -10.294], [1.552, 5.563, -10.294], [1.552, 7.46, -10.233], [4.661, 7.46, -10.233], [4.659, 3.089, -8.566], [1.553, 3.089, -8.566], [1.554, 9.96, -8.545], [4.658, 9.96, -8.545], [1.554, 4.986, -8.51], [4.658, 4.986, -8.511], [1.554, 8.07, -8.451], [4.658, 8.07, -8.451], [0.0, 0.611, -7.648], [3.106, 0.611, -7.647], [3.106, 5.57, -7.615], [0.0, 5.571, -7.617], [6.212, 2.501, -7.643], [3.106, 2.5, -7.642], [3.106, 7.478, -7.59], [6.212, 7.478, -7.591], [3.106, 0.017, -5.836], [3.106, 8.068, -5.809], [3.106, 4.986, -5.824], [3.106, 3.086, -5.846], [6.212, 0.017, -5.837], [6.212, 8.068, -5.81], [6.212, 4.986, -5.825], [6.212, 3.086, -5.846], [1.553, 7.475, -4.931], [1.553, 5.576, -4.931], [1.553, 2.501, -4.931], [1.553, 0.602, -4.931], [4.659, 7.475, -4.931], [4.659, 5.576, -4.931], [4.659, 2.501, -4.931], [4.659, 0.602, -4.931], [4.659, 0.014, -3.138], [4.659, 8.062, -3.138], [4.659, 4.988, -3.138], [4.659, 3.089, -3.138], [1.553, 0.014, -3.138], [1.553, 8.062, -3.138], [1.553, 4.988, -3.138], [1.553, 3.089, -3.138], [3.106, 7.475, -2.242], [3.106, 5.576, -2.242], [3.106, 2.501, -2.242], [3.106, 0.602, -2.242], [6.212, 7.475, -2.242], [6.212, 5.576, -2.242], [6.212, 2.501, -2.242], [6.212, 0.602, -2.242], [6.212, 0.014, -0.448], [6.212, 8.062, -0.448], [6.212, 4.988, -0.448], [6.212, 3.089, -0.448], [3.106, 0.014, -0.448], [3.106, 8.062, -0.448], [3.106, 4.988, -0.448], [3.106, 3.089, -0.448], [4.659, 7.475, 0.448], [4.659, 5.576, 0.448], [4.659, 2.501, 0.448], [4.659, 0.602, 0.448], [1.553, 7.475, 0.448], [1.553, 5.576, 0.448], [1.553, 2.501, 0.448], [1.553, 0.602, 0.448], [1.553, 0.014, 2.242], [1.553, 8.062, 2.242], [1.553, 4.988, 2.242], [1.553, 3.089, 2.242], [4.659, 0.014, 2.242], [4.659, 8.062, 2.242], [4.659, 4.988, 2.242], [4.659, 3.089, 2.242], [6.212, 7.475, 3.138], [6.212, 5.576, 3.138], [6.212, 2.501, 3.138], [6.212, 0.602, 3.138], [3.106, 7.475, 3.138], [3.106, 5.576, 3.138], [3.106, 2.501, 3.138], [3.106, 0.602, 3.138], [3.106, 0.014, 4.931], [3.106, 8.062, 4.931], [3.106, 4.988, 4.931], [3.106, 3.089, 4.931], [6.212, 0.014, 4.931], [6.212, 8.062, 4.931], [6.212, 4.988, 4.931], [6.212, 3.089, 4.931], [1.553, 7.471, 5.828], [1.553, 5.572, 5.843], [1.553, 2.503, 5.84], [1.553, 0.606, 5.808], [4.659, 7.471, 5.828], [4.659, 5.572, 5.843], [4.659, 2.503, 5.84], [4.659, 0.606, 5.808], [1.553, 9.962, 7.594], [4.659, 9.962, 7.594], [4.659, 4.982, 7.645], [1.553, 4.982, 7.645], [4.659, 8.055, 7.616], [1.553, 8.055, 7.616], [4.659, 3.092, 7.643], [1.553, 3.092, 7.643], [3.106, 0.603, 8.457], [6.212, 0.603, 8.457], [3.106, 7.469, 8.512], [-0.0, 7.469, 8.512], [3.106, 2.497, 8.552], [-0.0, 2.497, 8.552], [3.106, 5.574, 8.562], [6.212, 5.574, 8.562], [3.106, 9.95, 10.241], [-0.0, 9.95, 10.241], [-0.0, 8.042, 10.297], [3.106, 8.042, 10.297], [3.106, 5.0, 10.361], [-0.0, 5.0, 10.361], [3.106, 3.135, 10.362], [-0.0, 3.135, 10.362], [1.553, 0.644, 10.989], [4.659, 0.644, 10.988], [4.659, 7.566, 11.287], [1.553, 7.566, 11.287], [4.659, 5.611, 11.307], [1.553, 5.611, 11.307], [4.659, 2.481, 11.279], [1.553, 2.481, 11.279], [1.553, 5.013, 13.022], [4.659, 5.013, 13.022], [1.553, 0.283, 13.065], [4.659, 0.283, 13.065], [6.212, 8.425, 13.231], [3.106, 8.425, 13.231], [3.105, 3.24, 13.93], [6.211, 3.24, 13.93], [6.212, 6.221, 14.456], [3.105, 6.221, 14.456], [1.553, 1.5, 15.03], [4.658, 1.5, 15.03], [6.211, 9.326, 15.489], [3.105, 9.326, 15.489], [4.658, 7.554, 15.774], [1.552, 7.554, 15.774], [4.658, 4.458, 16.065], [1.552, 4.458, 16.066], [3.106, 2.032, 16.701], [6.211, 2.032, 16.701], [3.105, 6.912, 17.453], [6.212, 6.912, 17.453], [1.552, 9.582, 17.822], [4.658, 9.579, 17.82], [3.105, 4.522, 17.91], [6.211, 4.522, 17.91], [1.552, 2.956, 18.986], [4.658, 2.961, 18.986], [3.108, 0.926, 19.116], [6.209, 0.926, 19.116], [1.552, 7.157, 19.322], [4.658, 7.157, 19.322], [3.104, 5.543, 20.173], [0.0, 5.543, 20.173], [3.105, 8.656, 20.37], [6.212, 8.656, 20.37], [1.553, 3.784, 21.206], [4.659, 3.79, 21.209], [3.11, 1.766, 21.391], [6.206, 1.766, 21.391], [1.552, 9.9, 21.805], [4.658, 9.9, 21.801]]}}, {"contact_face": "(10-1)", "contact_strains_percent": [4.7, -3.0], "area_angstrom2": 61.8, "formula": "Al72Mo34N72P24", "electron_barrier_eV": 2.43, "hole_barrier_eV": 3.18, "interface_energy_J_per_m2": 2.22, "rough_electron_barriers_at_the_semiconductors_upper_and_lower_faces_from_the_field_in_its_middle_eV": [2.55, 2.31], "k_mesh": [4, 4, 1], "largest_force_eV_per_angstrom": 0.037, "relaxation_settled": true, "thickest_mixed_layer_angstrom": 0.0, "contact_atoms": 58, "contact_atoms_over_3.6_angstrom_from_the_semiconductors": 40, "structure_from_the_learned_potential": {"lattice_angstrom": [[6.212, 0.0, 0.0], [0.0, 9.947, 0.0], [-1.557, -1.885, 38.273]], "species": ["Mo", "Mo", "Mo", "Mo", "Mo", "Mo", "Mo", "Mo", "P", "P", "P", "P", "Mo", "Mo", "P", "P", "N", "N", "Al", "Al", "Al", "Al", "N", "N", "N", "N", "Al", "Al", "N", "N", "Al", "Al", "N", "N", "Al", "Al", "Al", "Al", "N", "N", "N", "N", "N", "N", "Al", "Al", "Al", "Al", "Al", "N", "Al", "N", "Al", "N", "Al", "N", "Al", "N", "Al", "N", "Al", "N", "Al", "N", "Al", "N", "Al", "N", "Al", "N", "Al", "N", "Al", "N", "Al", "N", "Al", "N", "Al", "N", "Al", "N", "Al", "N", "Al", "N", "Al", "N", "Al", "N", "Al", "N", "Al", "N", "Al", "N", "Al", "N", "Al", "N", "Al", "N", "Al", "N", "Al", "N", "Al", "N", "Al", "N", "Al", "N", "Al", "N", "Al", "N", "Al", "N", "Al", "N", "Al", "N", "Al", "N", "Al", "N", "Al", "N", "Al", "Al", "Al", "Al", "N", "N", "N", "N", "N", "N", "Al", "Al", "Al", "Al", "N", "N", "Al", "Al", "N", "N", "N", "N", "Al", "Al", "N", "N", "Al", "Al", "N", "N", "Al", "Al", "P", "P", "Mo", "Mo", "P", "P", "Mo", "Mo", "Mo", "Mo", "P", "P", "Mo", "Mo", "P", "P", "Mo", "Mo", "Mo", "Mo", "Mo", "Mo", "Mo", "Mo", "P", "P", "Mo", "Mo", "P", "P", "P", "P", "Mo", "Mo", "Mo", "Mo", "P", "P", "Mo", "Mo", "P", "P"], "cartesian_positions_angstrom": [[3.107, 0.92, -15.939], [6.214, 0.92, -15.939], [4.66, 3.201, -15.307], [1.554, 3.2, -15.307], [1.553, 8.469, -14.713], [4.659, 8.468, -14.713], [3.108, 5.896, -14.461], [0.001, 5.896, -14.461], [1.555, 0.796, -13.941], [4.661, 0.797, -13.943], [4.66, 4.479, -13.258], [1.554, 4.479, -13.258], [6.213, 2.432, -13.104], [3.107, 2.432, -13.104], [6.209, 7.759, -13.022], [3.103, 7.759, -13.022], [-0.0, 8.154, -11.346], [3.106, 8.154, -11.346], [3.104, 0.213, -11.295], [-0.002, 0.213, -11.295], [-0.003, 4.881, -11.219], [3.103, 4.881, -11.219], [6.211, 3.026, -11.03], [3.106, 3.026, -11.03], [1.55, 5.616, -10.372], [4.656, 5.616, -10.372], [4.658, 7.506, -10.368], [1.552, 7.506, -10.368], [1.551, 0.556, -10.301], [4.657, 0.556, -10.302], [1.552, 2.45, -10.218], [4.658, 2.45, -10.218], [1.552, 8.047, -8.582], [4.658, 8.047, -8.582], [4.658, 4.988, -8.516], [1.552, 4.988, -8.516], [1.552, 9.944, -8.504], [4.658, 9.944, -8.504], [1.552, 3.093, -8.468], [4.658, 3.094, -8.468], [6.21, 5.579, -7.644], [3.104, 5.579, -7.644], [3.105, 0.592, -7.623], [-0.001, 0.592, -7.623], [-0.001, 7.467, -7.64], [3.105, 7.467, -7.64], [3.105, 2.497, -7.585], [6.211, 2.497, -7.585], [3.106, 0.011, -5.818], [3.106, 8.058, -5.854], [3.106, 4.99, -5.822], [3.106, 3.093, -5.817], [6.212, 0.011, -5.818], [6.212, 8.058, -5.854], [6.212, 4.99, -5.822], [6.212, 3.093, -5.817], [1.553, 7.475, -4.931], [1.553, 5.576, -4.931], [1.553, 2.501, -4.931], [1.553, 0.602, -4.931], [4.659, 7.475, -4.931], [4.659, 5.576, -4.931], [4.659, 2.501, -4.931], [4.659, 0.602, -4.931], [4.659, 0.014, -3.138], [4.659, 8.062, -3.138], [4.659, 4.988, -3.138], [4.659, 3.089, -3.138], [1.553, 0.014, -3.138], [1.553, 8.062, -3.138], [1.553, 4.988, -3.138], [1.553, 3.089, -3.138], [3.106, 7.475, -2.242], [3.106, 5.576, -2.242], [3.106, 2.501, -2.242], [3.106, 0.602, -2.242], [6.212, 7.475, -2.242], [6.212, 5.576, -2.242], [6.212, 2.501, -2.242], [6.212, 0.602, -2.242], [6.212, 0.014, -0.448], [6.212, 8.062, -0.448], [6.212, 4.988, -0.448], [6.212, 3.089, -0.448], [3.106, 0.014, -0.448], [3.106, 8.062, -0.448], [3.106, 4.988, -0.448], [3.106, 3.089, -0.448], [4.659, 7.475, 0.448], [4.659, 5.576, 0.448], [4.659, 2.501, 0.448], [4.659, 0.602, 0.448], [1.553, 7.475, 0.448], [1.553, 5.576, 0.448], [1.553, 2.501, 0.448], [1.553, 0.602, 0.448], [1.553, 0.014, 2.242], [1.553, 8.062, 2.242], [1.553, 4.988, 2.242], [1.553, 3.089, 2.242], [4.659, 0.014, 2.242], [4.659, 8.062, 2.242], [4.659, 4.988, 2.242], [4.659, 3.089, 2.242], [6.212, 7.475, 3.138], [6.212, 5.576, 3.138], [6.212, 2.501, 3.138], [6.212, 0.602, 3.138], [3.106, 7.475, 3.138], [3.106, 5.576, 3.138], [3.106, 2.501, 3.138], [3.106, 0.602, 3.138], [3.106, 0.014, 4.931], [3.106, 8.062, 4.931], [3.106, 4.988, 4.931], [3.106, 3.089, 4.931], [6.212, 0.014, 4.931], [6.212, 8.062, 4.931], [6.212, 4.988, 4.931], [6.212, 3.089, 4.931], [1.553, 7.477, 5.815], [1.553, 5.579, 5.818], [1.553, 2.498, 5.823], [1.553, 0.6, 5.851], [4.659, 7.477, 5.815], [4.659, 5.579, 5.818], [4.659, 2.498, 5.823], [4.658, 0.6, 5.851], [4.66, 4.981, 7.587], [1.554, 4.981, 7.587], [4.66, 9.964, 7.64], [1.554, 9.964, 7.64], [4.66, 8.071, 7.629], [1.554, 8.071, 7.629], [1.555, 3.079, 7.637], [4.66, 3.078, 7.637], [3.106, 5.579, 8.47], [6.212, 5.579, 8.47], [3.107, 7.474, 8.486], [6.213, 7.474, 8.486], [3.108, 2.484, 8.523], [0.002, 2.484, 8.523], [3.106, 0.591, 8.579], [6.212, 0.591, 8.579], [3.108, 4.952, 10.232], [0.002, 4.952, 10.232], [3.11, 3.075, 10.335], [0.004, 3.075, 10.335], [3.108, 8.096, 10.334], [0.002, 8.096, 10.334], [3.107, 9.993, 10.379], [6.213, 9.993, 10.379], [4.66, 5.53, 11.038], [1.554, 5.53, 11.038], [1.554, 7.381, 11.128], [4.66, 7.381, 11.128], [4.66, 0.682, 11.291], [1.554, 0.682, 11.291], [4.663, 2.65, 11.31], [1.557, 2.65, 11.31], [4.655, 0.82, 13.069], [1.549, 0.82, 13.069], [1.557, 5.485, 13.178], [4.665, 5.485, 13.178], [0.003, 7.324, 13.289], [3.109, 7.323, 13.289], [3.099, 2.515, 14.058], [6.205, 2.515, 14.058], [6.208, 9.533, 14.518], [3.102, 9.533, 14.518], [1.548, 4.218, 15.13], [4.654, 4.218, 15.13], [6.21, 6.385, 15.505], [3.105, 6.385, 15.505], [1.55, 8.196, 15.833], [4.656, 8.196, 15.833], [4.654, 1.298, 16.174], [1.548, 1.298, 16.174], [3.1, 3.735, 16.838], [6.206, 3.735, 16.838], [3.102, 8.792, 17.545], [6.208, 8.792, 17.545], [1.55, 6.136, 17.888], [4.656, 6.136, 17.888], [3.1, 1.264, 18.033], [6.206, 1.264, 18.033], [1.549, 2.856, 19.073], [4.655, 2.856, 19.073], [3.101, 4.862, 19.192], [6.207, 4.862, 19.192], [1.55, 8.611, 19.426], [4.655, 8.611, 19.426], [3.103, 0.279, 20.264], [6.209, 0.279, 20.264], [3.103, 7.06, 20.39], [6.209, 7.06, 20.39], [1.549, 2.042, 21.322], [4.655, 2.042, 21.322], [3.103, 4.086, 21.472], [6.209, 4.086, 21.472], [1.549, 5.887, 21.872], [4.655, 5.887, 21.872]]}, "structure_relaxed_in_r2scan": {"lattice_angstrom": [[6.212, 0.0, 0.0], [0.0, 9.947, 0.0], [-1.555, -2.021, 38.225]], "species": ["Mo", "Mo", "Mo", "Mo", "Mo", "Mo", "Mo", "Mo", "P", "P", "P", "P", "Mo", "Mo", "P", "P", "N", "N", "Al", "Al", "Al", "Al", "N", "N", "N", "N", "Al", "Al", "N", "N", "Al", "Al", "N", "N", "Al", "Al", "Al", "Al", "N", "N", "N", "N", "N", "N", "Al", "Al", "Al", "Al", "Al", "N", "Al", "N", "Al", "N", "Al", "N", "Al", "N", "Al", "N", "Al", "N", "Al", "N", "Al", "N", "Al", "N", "Al", "N", "Al", "N", "Al", "N", "Al", "N", "Al", "N", "Al", "N", "Al", "N", "Al", "N", "Al", "N", "Al", "N", "Al", "N", "Al", "N", "Al", "N", "Al", "N", "Al", "N", "Al", "N", "Al", "N", "Al", "N", "Al", "N", "Al", "N", "Al", "N", "Al", "N", "Al", "N", "Al", "N", "Al", "N", "Al", "N", "Al", "N", "Al", "N", "Al", "N", "Al", "N", "Al", "Al", "Al", "Al", "N", "N", "N", "N", "N", "N", "Al", "Al", "Al", "Al", "N", "N", "Al", "Al", "N", "N", "N", "N", "Al", "Al", "N", "N", "Al", "Al", "N", "N", "Al", "Al", "P", "P", "Mo", "Mo", "P", "P", "Mo", "Mo", "Mo", "Mo", "P", "P", "Mo", "Mo", "P", "P", "Mo", "Mo", "Mo", "Mo", "Mo", "Mo", "Mo", "Mo", "P", "P", "Mo", "Mo", "P", "P", "P", "P", "Mo", "Mo", "Mo", "Mo", "P", "P", "Mo", "Mo", "P", "P"], "cartesian_positions_angstrom": [[3.106, 0.986, -15.926], [6.212, 0.986, -15.926], [4.659, 3.236, -15.288], [1.553, 3.235, -15.288], [1.553, 8.516, -14.702], [4.659, 8.516, -14.702], [3.106, 5.902, -14.461], [0.0, 5.902, -14.461], [1.553, 0.821, -13.911], [4.659, 0.821, -13.911], [4.659, 4.489, -13.241], [1.553, 4.489, -13.241], [6.212, 2.41, -13.07], [3.106, 2.41, -13.07], [6.212, 7.775, -13.04], [3.106, 7.775, -13.04], [0.0, 8.171, -11.343], [3.106, 8.171, -11.343], [3.106, 0.232, -11.31], [0.0, 0.232, -11.31], [-0.0, 4.885, -11.238], [3.106, 4.885, -11.238], [6.212, 3.039, -10.978], [3.106, 3.039, -10.978], [1.553, 5.625, -10.366], [4.659, 5.625, -10.366], [4.659, 7.511, -10.391], [1.553, 7.511, -10.391], [1.553, 0.575, -10.296], [4.659, 0.575, -10.296], [1.553, 2.462, -10.204], [4.659, 2.462, -10.204], [1.553, 8.056, -8.583], [4.659, 8.056, -8.583], [4.659, 4.996, -8.539], [1.553, 4.996, -8.539], [1.553, 9.951, -8.521], [4.659, 9.951, -8.521], [1.553, 3.102, -8.442], [4.659, 3.102, -8.442], [6.212, 5.586, -7.64], [3.106, 5.586, -7.64], [3.106, 0.595, -7.62], [0.0, 0.595, -7.62], [0.0, 7.473, -7.652], [3.106, 7.473, -7.652], [3.106, 2.504, -7.586], [6.212, 2.504, -7.586], [3.106, 0.012, -5.828], [3.106, 8.059, -5.85], [3.106, 4.991, -5.835], [3.106, 3.094, -5.806], [6.212, 0.012, -5.828], [6.212, 8.059, -5.85], [6.212, 4.991, -5.835], [6.212, 3.094, -5.806], [1.553, 7.475, -4.931], [1.553, 5.576, -4.931], [1.553, 2.501, -4.931], [1.553, 0.602, -4.931], [4.659, 7.475, -4.931], [4.659, 5.576, -4.931], [4.659, 2.501, -4.931], [4.659, 0.602, -4.931], [4.659, 0.014, -3.138], [4.659, 8.062, -3.138], [4.659, 4.988, -3.138], [4.659, 3.089, -3.138], [1.553, 0.014, -3.138], [1.553, 8.062, -3.138], [1.553, 4.988, -3.138], [1.553, 3.089, -3.138], [3.106, 7.475, -2.242], [3.106, 5.576, -2.242], [3.106, 2.501, -2.242], [3.106, 0.602, -2.242], [6.212, 7.475, -2.242], [6.212, 5.576, -2.242], [6.212, 2.501, -2.242], [6.212, 0.602, -2.242], [6.212, 0.014, -0.448], [6.212, 8.062, -0.448], [6.212, 4.988, -0.448], [6.212, 3.089, -0.448], [3.106, 0.014, -0.448], [3.106, 8.062, -0.448], [3.106, 4.988, -0.448], [3.106, 3.089, -0.448], [4.659, 7.475, 0.448], [4.659, 5.576, 0.448], [4.659, 2.501, 0.448], [4.659, 0.602, 0.448], [1.553, 7.475, 0.448], [1.553, 5.576, 0.448], [1.553, 2.501, 0.448], [1.553, 0.602, 0.448], [1.553, 0.014, 2.242], [1.553, 8.062, 2.242], [1.553, 4.988, 2.242], [1.553, 3.089, 2.242], [4.659, 0.014, 2.242], [4.659, 8.062, 2.242], [4.659, 4.988, 2.242], [4.659, 3.089, 2.242], [6.212, 7.475, 3.138], [6.212, 5.576, 3.138], [6.212, 2.501, 3.138], [6.212, 0.602, 3.138], [3.106, 7.475, 3.138], [3.106, 5.576, 3.138], [3.106, 2.501, 3.138], [3.106, 0.602, 3.138], [3.106, 0.014, 4.931], [3.106, 8.062, 4.931], [3.106, 4.988, 4.931], [3.106, 3.089, 4.931], [6.212, 0.014, 4.931], [6.212, 8.062, 4.931], [6.212, 4.988, 4.931], [6.212, 3.089, 4.931], [1.553, 7.478, 5.831], [1.553, 5.581, 5.805], [1.553, 2.499, 5.834], [1.553, 0.6, 5.848], [4.659, 7.478, 5.831], [4.659, 5.581, 5.805], [4.659, 2.499, 5.834], [4.659, 0.6, 5.848], [4.659, 4.988, 7.587], [1.553, 4.988, 7.587], [4.659, 9.969, 7.658], [1.553, 9.969, 7.658], [4.659, 8.077, 7.628], [1.553, 8.077, 7.628], [1.553, 3.082, 7.628], [4.659, 3.082, 7.628], [3.106, 5.59, 8.441], [6.212, 5.59, 8.441], [3.106, 7.483, 8.513], [6.212, 7.483, 8.513], [3.106, 2.496, 8.539], [-0.0, 2.496, 8.539], [3.106, 0.602, 8.586], [6.212, 0.602, 8.586], [3.106, 4.958, 10.213], [-0.0, 4.958, 10.213], [3.106, 3.091, 10.317], [-0.0, 3.092, 10.317], [3.106, 8.113, 10.333], [-0.0, 8.113, 10.333], [3.105, 10.007, 10.407], [6.211, 10.007, 10.407], [4.659, 5.561, 10.964], [1.553, 5.561, 10.964], [1.553, 7.401, 11.154], [4.658, 7.401, 11.154], [4.658, 0.7, 11.307], [1.552, 0.7, 11.307], [4.659, 2.696, 11.337], [1.553, 2.696, 11.337], [4.658, 0.796, 13.088], [1.552, 0.796, 13.088], [1.552, 5.482, 13.104], [4.658, 5.482, 13.104], [-0.001, 7.302, 13.289], [3.105, 7.302, 13.289], [3.104, 2.496, 14.058], [6.21, 2.496, 14.058], [6.21, 9.485, 14.492], [3.104, 9.485, 14.492], [1.552, 4.253, 15.083], [4.657, 4.253, 15.083], [6.21, 6.368, 15.525], [3.104, 6.368, 15.525], [1.551, 8.155, 15.829], [4.657, 8.155, 15.829], [4.657, 1.275, 16.158], [1.551, 1.275, 16.158], [3.104, 3.723, 16.766], [6.21, 3.723, 16.766], [3.104, 8.792, 17.521], [6.21, 8.792, 17.521], [1.551, 6.087, 17.856], [4.657, 6.087, 17.856], [3.104, 1.239, 17.991], [6.21, 1.239, 17.991], [1.551, 2.793, 19.074], [4.657, 2.793, 19.074], [3.104, 4.806, 19.161], [6.21, 4.806, 19.161], [1.551, 8.585, 19.384], [4.657, 8.585, 19.384], [3.104, 0.239, 20.249], [6.21, 0.239, 20.249], [3.104, 7.041, 20.337], [6.21, 7.041, 20.337], [1.551, 1.995, 21.311], [4.657, 1.995, 21.311], [3.104, 4.027, 21.469], [6.21, 4.027, 21.469], [1.551, 5.844, 21.805], [4.657, 5.844, 21.805]]}}, {"contact_face": "(100)", "contact_strains_percent": [5.7, -3.0], "area_angstrom2": 61.8, "formula": "Al72Mo34N72P24", "electron_barrier_eV": 2.43, "hole_barrier_eV": 3.18, "interface_energy_J_per_m2": 2.21, "rough_electron_barriers_at_the_semiconductors_upper_and_lower_faces_from_the_field_in_its_middle_eV": [2.55, 2.31], "k_mesh": [4, 4, 1], "largest_force_eV_per_angstrom": 0.037, "relaxation_settled": true, "thickest_mixed_layer_angstrom": 0.0, "contact_atoms": 58, "contact_atoms_over_3.6_angstrom_from_the_semiconductors": 40, "structure_from_the_learned_potential": {"lattice_angstrom": [[6.212, 0.0, 0.0], [0.0, 9.947, 0.0], [1.547, 3.086, 38.275]], "species": ["Mo", "Mo", "Mo", "Mo", "Mo", "Mo", "Mo", "Mo", "P", "P", "P", "P", "Mo", "Mo", "P", "P", "N", "N", "Al", "Al", "Al", "Al", "N", "N", "N", "N", "Al", "Al", "N", "N", "Al", "Al", "N", "N", "Al", "Al", "Al", "Al", "N", "N", "N", "N", "N", "N", "Al", "Al", "Al", "Al", "Al", "N", "Al", "N", "Al", "N", "Al", "N", "Al", "N", "Al", "N", "Al", "N", "Al", "N", "Al", "N", "Al", "N", "Al", "N", "Al", "N", "Al", "N", "Al", "N", "Al", "N", "Al", "N", "Al", "N", "Al", "N", "Al", "N", "Al", "N", "Al", "N", "Al", "N", "Al", "N", "Al", "N", "Al", "N", "Al", "N", "Al", "N", "Al", "N", "Al", "N", "Al", "N", "Al", "N", "Al", "N", "Al", "N", "Al", "N", "Al", "N", "Al", "N", "Al", "N", "Al", "N", "Al", "N", "Al", "N", "Al", "Al", "Al", "Al", "N", "N", "N", "N", "N", "N", "Al", "Al", "Al", "Al", "N", "N", "Al", "Al", "N", "N", "N", "N", "Al", "Al", "N", "N", "Al", "Al", "N", "N", "Al", "Al", "P", "P", "Mo", "Mo", "P", "P", "Mo", "Mo", "Mo", "Mo", "P", "P", "Mo", "Mo", "P", "P", "Mo", "Mo", "Mo", "Mo", "Mo", "Mo", "Mo", "Mo", "P", "P", "Mo", "Mo", "P", "P", "P", "P", "Mo", "Mo", "Mo", "Mo", "P", "P", "Mo", "Mo", "P", "P"], "cartesian_positions_angstrom": [[3.106, 0.923, -15.94], [0.0, 0.922, -15.94], [4.66, 3.201, -15.308], [1.554, 3.201, -15.308], [4.659, 8.47, -14.714], [1.554, 8.47, -14.714], [0.002, 5.898, -14.462], [3.107, 5.898, -14.462], [1.554, 0.798, -13.942], [4.66, 0.798, -13.942], [4.66, 4.481, -13.259], [1.554, 4.481, -13.259], [3.107, 2.434, -13.104], [6.213, 2.434, -13.104], [-0.003, 7.761, -13.023], [3.103, 7.761, -13.023], [3.106, 8.156, -11.347], [-0.0, 8.156, -11.347], [3.104, 0.214, -11.296], [6.21, 0.214, -11.296], [6.209, 4.881, -11.22], [3.103, 4.881, -11.22], [6.211, 3.027, -11.03], [3.105, 3.027, -11.03], [1.55, 5.615, -10.372], [4.656, 5.616, -10.372], [4.658, 7.506, -10.37], [1.552, 7.506, -10.37], [1.551, 0.555, -10.302], [4.657, 0.555, -10.302], [4.658, 2.449, -10.218], [1.552, 2.449, -10.218], [4.658, 8.047, -8.584], [1.552, 8.047, -8.584], [4.657, 4.988, -8.516], [1.552, 4.988, -8.516], [4.658, 9.944, -8.505], [1.552, 9.944, -8.504], [4.658, 3.093, -8.468], [1.552, 3.093, -8.468], [-0.002, 5.58, -7.644], [3.104, 5.58, -7.644], [-0.001, 0.591, -7.623], [3.105, 0.591, -7.623], [-0.001, 7.468, -7.641], [3.105, 7.468, -7.641], [-0.001, 2.496, -7.586], [3.105, 2.496, -7.586], [3.106, 0.01, -5.818], [3.106, 8.057, -5.854], [3.106, 4.989, -5.822], [3.106, 3.092, -5.818], [6.212, 0.01, -5.818], [6.212, 8.057, -5.854], [6.212, 4.989, -5.822], [6.212, 3.092, -5.818], [1.553, 7.475, -4.931], [1.553, 5.576, -4.931], [1.553, 2.501, -4.931], [1.553, 0.602, -4.931], [4.659, 7.475, -4.931], [4.659, 5.576, -4.931], [4.659, 2.501, -4.931], [4.659, 0.602, -4.931], [4.659, 0.014, -3.138], [4.659, 8.062, -3.138], [4.659, 4.988, -3.138], [4.659, 3.089, -3.138], [1.553, 0.014, -3.138], [1.553, 8.062, -3.138], [1.553, 4.988, -3.138], [1.553, 3.089, -3.138], [3.106, 7.475, -2.242], [3.106, 5.576, -2.242], [3.106, 2.501, -2.242], [3.106, 0.602, -2.242], [6.212, 7.475, -2.242], [6.212, 5.576, -2.242], [6.212, 2.501, -2.242], [6.212, 0.602, -2.242], [6.212, 0.014, -0.448], [6.212, 8.062, -0.448], [6.212, 4.988, -0.448], [6.212, 3.089, -0.448], [3.106, 0.014, -0.448], [3.106, 8.062, -0.448], [3.106, 4.988, -0.448], [3.106, 3.089, -0.448], [4.659, 7.475, 0.448], [4.659, 5.576, 0.448], [4.659, 2.501, 0.448], [4.659, 0.602, 0.448], [1.553, 7.475, 0.448], [1.553, 5.576, 0.448], [1.553, 2.501, 0.448], [1.553, 0.602, 0.448], [1.553, 0.014, 2.242], [1.553, 8.062, 2.242], [1.553, 4.988, 2.242], [1.553, 3.089, 2.242], [4.659, 0.014, 2.242], [4.659, 8.062, 2.242], [4.659, 4.988, 2.242], [4.659, 3.089, 2.242], [6.212, 7.475, 3.138], [6.212, 5.576, 3.138], [6.212, 2.501, 3.138], [6.212, 0.602, 3.138], [3.106, 7.475, 3.138], [3.106, 5.576, 3.138], [3.106, 2.501, 3.138], [3.106, 0.602, 3.138], [3.106, 0.014, 4.931], [3.106, 8.062, 4.931], [3.106, 4.988, 4.931], [3.106, 3.089, 4.931], [6.212, 0.014, 4.931], [6.212, 8.062, 4.931], [6.212, 4.988, 4.931], [6.212, 3.089, 4.931], [1.553, 7.472, 5.824], [1.553, 5.573, 5.851], [1.553, 2.503, 5.816], [1.553, 0.606, 5.819], [4.659, 7.472, 5.824], [4.658, 5.573, 5.851], [4.659, 2.503, 5.816], [4.658, 0.606, 5.819], [1.554, 9.953, 7.588], [4.66, 9.953, 7.588], [1.554, 4.99, 7.64], [4.66, 4.99, 7.64], [4.66, 3.096, 7.629], [1.554, 3.096, 7.629], [1.555, 8.05, 7.637], [4.661, 8.05, 7.637], [3.106, 0.605, 8.469], [6.212, 0.605, 8.469], [3.107, 2.501, 8.488], [0.001, 2.501, 8.488], [3.108, 7.457, 8.524], [0.002, 7.457, 8.524], [6.212, 5.564, 8.579], [3.106, 5.564, 8.579], [3.108, 9.926, 10.232], [6.214, 9.926, 10.232], [3.11, 8.05, 10.336], [0.004, 8.05, 10.335], [0.002, 3.124, 10.334], [3.108, 3.124, 10.334], [6.213, 5.021, 10.379], [3.107, 5.021, 10.379], [4.66, 0.558, 11.038], [1.554, 0.558, 11.038], [4.66, 2.409, 11.128], [1.554, 2.409, 11.128], [4.66, 5.656, 11.292], [1.554, 5.656, 11.292], [4.663, 7.624, 11.311], [1.557, 7.625, 11.311], [4.655, 5.796, 13.069], [1.549, 5.796, 13.069], [4.664, 0.511, 13.179], [1.558, 0.511, 13.179], [0.003, 2.35, 13.29], [3.109, 2.35, 13.29], [3.099, 7.49, 14.059], [6.205, 7.49, 14.058], [6.208, 4.561, 14.518], [3.102, 4.56, 14.518], [4.654, 9.192, 15.131], [1.548, 9.192, 15.131], [6.21, 1.412, 15.506], [3.105, 1.412, 15.505], [1.55, 3.223, 15.832], [4.656, 3.223, 15.832], [1.548, 6.272, 16.174], [4.653, 6.272, 16.174], [6.206, 8.708, 16.839], [3.1, 8.708, 16.839], [6.208, 3.817, 17.545], [3.102, 3.817, 17.545], [1.549, 1.164, 17.888], [4.655, 1.164, 17.888], [6.206, 6.236, 18.034], [3.1, 6.236, 18.034], [1.549, 7.826, 19.074], [4.655, 7.826, 19.074], [6.206, 9.833, 19.192], [3.101, 9.833, 19.192], [1.549, 3.635, 19.427], [4.655, 3.635, 19.427], [6.209, 5.25, 20.264], [3.103, 5.25, 20.264], [6.209, 2.084, 20.39], [3.103, 2.084, 20.39], [1.549, 7.014, 21.323], [4.654, 7.014, 21.323], [6.208, 9.058, 21.472], [3.102, 9.058, 21.472], [1.548, 0.912, 21.872], [4.654, 0.912, 21.872]]}, "structure_relaxed_in_r2scan": {"lattice_angstrom": [[6.212, 0.0, 0.0], [0.0, 9.947, 0.0], [1.551, 2.951, 38.224]], "species": ["Mo", "Mo", "Mo", "Mo", "Mo", "Mo", "Mo", "Mo", "P", "P", "P", "P", "Mo", "Mo", "P", "P", "N", "N", "Al", "Al", "Al", "Al", "N", "N", "N", "N", "Al", "Al", "N", "N", "Al", "Al", "N", "N", "Al", "Al", "Al", "Al", "N", "N", "N", "N", "N", "N", "Al", "Al", "Al", "Al", "Al", "N", "Al", "N", "Al", "N", "Al", "N", "Al", "N", "Al", "N", "Al", "N", "Al", "N", "Al", "N", "Al", "N", "Al", "N", "Al", "N", "Al", "N", "Al", "N", "Al", "N", "Al", "N", "Al", "N", "Al", "N", "Al", "N", "Al", "N", "Al", "N", "Al", "N", "Al", "N", "Al", "N", "Al", "N", "Al", "N", "Al", "N", "Al", "N", "Al", "N", "Al", "N", "Al", "N", "Al", "N", "Al", "N", "Al", "N", "Al", "N", "Al", "N", "Al", "N", "Al", "N", "Al", "N", "Al", "N", "Al", "Al", "Al", "Al", "N", "N", "N", "N", "N", "N", "Al", "Al", "Al", "Al", "N", "N", "Al", "Al", "N", "N", "N", "N", "Al", "Al", "N", "N", "Al", "Al", "N", "N", "Al", "Al", "P", "P", "Mo", "Mo", "P", "P", "Mo", "Mo", "Mo", "Mo", "P", "P", "Mo", "Mo", "P", "P", "Mo", "Mo", "Mo", "Mo", "Mo", "Mo", "Mo", "Mo", "P", "P", "Mo", "Mo", "P", "P", "P", "P", "Mo", "Mo", "Mo", "Mo", "P", "P", "Mo", "Mo", "P", "P"], "cartesian_positions_angstrom": [[3.106, 0.987, -15.926], [0.0, 0.987, -15.926], [4.659, 3.236, -15.288], [1.553, 3.236, -15.288], [4.659, 8.516, -14.702], [1.553, 8.516, -14.702], [0.0, 5.902, -14.461], [3.106, 5.902, -14.461], [1.553, 0.821, -13.911], [4.659, 0.821, -13.911], [4.659, 4.489, -13.241], [1.553, 4.489, -13.241], [3.106, 2.41, -13.069], [6.212, 2.41, -13.069], [0.0, 7.775, -13.04], [3.106, 7.775, -13.04], [3.106, 8.171, -11.343], [0.0, 8.171, -11.343], [3.106, 0.232, -11.31], [6.212, 0.232, -11.31], [6.212, 4.885, -11.238], [3.106, 4.885, -11.238], [6.212, 3.039, -10.978], [3.106, 3.039, -10.978], [1.553, 5.625, -10.366], [4.659, 5.625, -10.366], [4.659, 7.511, -10.391], [1.553, 7.511, -10.391], [1.553, 0.574, -10.296], [4.659, 0.574, -10.296], [4.659, 2.462, -10.204], [1.553, 2.462, -10.204], [4.659, 8.056, -8.584], [1.553, 8.056, -8.584], [4.659, 4.996, -8.539], [1.553, 4.996, -8.539], [4.659, 9.951, -8.521], [1.553, 9.951, -8.521], [4.659, 3.102, -8.442], [1.553, 3.102, -8.442], [0.0, 5.586, -7.64], [3.106, 5.586, -7.64], [0.0, 0.595, -7.62], [3.106, 0.595, -7.62], [0.0, 7.473, -7.653], [3.106, 7.473, -7.653], [0.0, 2.504, -7.586], [3.106, 2.504, -7.586], [3.106, 0.012, -5.828], [3.106, 8.059, -5.85], [3.106, 4.991, -5.835], [3.106, 3.094, -5.806], [6.212, 0.012, -5.828], [6.212, 8.059, -5.85], [6.212, 4.991, -5.835], [6.212, 3.094, -5.806], [1.553, 7.475, -4.931], [1.553, 5.576, -4.931], [1.553, 2.501, -4.931], [1.553, 0.602, -4.931], [4.659, 7.475, -4.931], [4.659, 5.576, -4.931], [4.659, 2.501, -4.931], [4.659, 0.602, -4.931], [4.659, 0.014, -3.138], [4.659, 8.062, -3.138], [4.659, 4.988, -3.138], [4.659, 3.089, -3.138], [1.553, 0.014, -3.138], [1.553, 8.062, -3.138], [1.553, 4.988, -3.138], [1.553, 3.089, -3.138], [3.106, 7.475, -2.242], [3.106, 5.576, -2.242], [3.106, 2.501, -2.242], [3.106, 0.602, -2.242], [6.212, 7.475, -2.242], [6.212, 5.576, -2.242], [6.212, 2.501, -2.242], [6.212, 0.602, -2.242], [6.212, 0.014, -0.448], [6.212, 8.062, -0.448], [6.212, 4.988, -0.448], [6.212, 3.089, -0.448], [3.106, 0.014, -0.448], [3.106, 8.062, -0.448], [3.106, 4.988, -0.448], [3.106, 3.089, -0.448], [4.659, 7.475, 0.448], [4.659, 5.576, 0.448], [4.659, 2.501, 0.448], [4.659, 0.602, 0.448], [1.553, 7.475, 0.448], [1.553, 5.576, 0.448], [1.553, 2.501, 0.448], [1.553, 0.602, 0.448], [1.553, 0.014, 2.242], [1.553, 8.062, 2.242], [1.553, 4.988, 2.242], [1.553, 3.089, 2.242], [4.659, 0.014, 2.242], [4.659, 8.062, 2.242], [4.659, 4.988, 2.242], [4.659, 3.089, 2.242], [6.212, 7.475, 3.138], [6.212, 5.576, 3.138], [6.212, 2.501, 3.138], [6.212, 0.602, 3.138], [3.106, 7.475, 3.138], [3.106, 5.576, 3.138], [3.106, 2.501, 3.138], [3.106, 0.602, 3.138], [3.106, 0.014, 4.931], [3.106, 8.062, 4.931], [3.106, 4.988, 4.931], [3.106, 3.089, 4.931], [6.212, 0.014, 4.931], [6.212, 8.062, 4.931], [6.212, 4.988, 4.931], [6.212, 3.089, 4.931], [1.553, 7.472, 5.834], [1.553, 5.574, 5.848], [1.553, 2.505, 5.83], [1.553, 0.607, 5.805], [4.659, 7.472, 5.834], [4.659, 5.574, 5.848], [4.659, 2.505, 5.83], [4.659, 0.607, 5.805], [1.553, 9.961, 7.587], [4.659, 9.961, 7.587], [1.553, 4.996, 7.658], [4.659, 4.996, 7.658], [4.659, 3.103, 7.628], [1.553, 3.103, 7.628], [1.553, 8.056, 7.628], [4.659, 8.056, 7.628], [3.106, 0.616, 8.44], [6.212, 0.616, 8.44], [3.106, 2.509, 8.513], [-0.0, 2.509, 8.513], [3.106, 7.47, 8.539], [-0.0, 7.47, 8.539], [6.212, 5.576, 8.586], [3.106, 5.576, 8.586], [3.106, 9.932, 10.213], [6.212, 9.932, 10.213], [3.106, 8.065, 10.317], [-0.0, 8.065, 10.317], [-0.0, 3.14, 10.333], [3.106, 3.14, 10.333], [6.211, 5.034, 10.407], [3.105, 5.034, 10.407], [4.659, 0.588, 10.964], [1.553, 0.588, 10.964], [4.658, 2.427, 11.153], [1.553, 2.427, 11.153], [4.658, 5.673, 11.307], [1.552, 5.673, 11.307], [4.659, 7.67, 11.337], [1.553, 7.67, 11.337], [4.658, 5.769, 13.087], [1.552, 5.769, 13.087], [4.658, 0.508, 13.104], [1.552, 0.508, 13.104], [-0.001, 2.328, 13.289], [3.105, 2.328, 13.289], [3.104, 7.469, 14.058], [6.21, 7.469, 14.058], [6.21, 4.511, 14.491], [3.104, 4.511, 14.491], [4.657, 9.226, 15.083], [1.551, 9.226, 15.083], [6.21, 1.394, 15.525], [3.104, 1.394, 15.525], [1.551, 3.181, 15.828], [4.657, 3.181, 15.828], [1.551, 6.248, 16.157], [4.657, 6.248, 16.157], [6.21, 8.696, 16.765], [3.104, 8.696, 16.765], [6.21, 3.818, 17.52], [3.104, 3.818, 17.52], [1.551, 1.113, 17.856], [4.657, 1.113, 17.856], [6.21, 6.211, 17.991], [3.104, 6.211, 17.991], [1.551, 7.766, 19.074], [4.657, 7.766, 19.074], [6.21, 9.778, 19.161], [3.104, 9.778, 19.161], [1.551, 3.611, 19.384], [4.657, 3.611, 19.384], [6.21, 5.212, 20.248], [3.104, 5.212, 20.248], [6.21, 2.067, 20.337], [3.104, 2.067, 20.337], [1.551, 6.968, 21.311], [4.657, 6.968, 21.311], [6.21, 9.0, 21.468], [3.104, 9.0, 21.468], [1.551, 0.87, 21.805], [4.657, 0.87, 21.805]]}}], "notes_on_the_results": {"notes": ["the search could add or remove atoms at the chemical potentials given, as if from a reservoir, and the interface energy includes what that gained; had the two crystals been their only source, with pure elements left over, the same cells would give 2.45 J/m², or less if those elements reacted in turn"]}, "run_times": ["structure search with the learned potential PET-MAD, 5 runs (202 to 210 atoms): 890 to 1,128 s each on 16 vCPUs (AMD EPYC).", "r²SCAN relaxation in our DFT code, 4 runs (202 atoms): 202 to 450 s each on 16 vCPUs (AMD EPYC).", "r²SCAN single point in our DFT code (202 atoms): 1,155 s on 16 vCPUs (Intel Xeon).", "r²SCAN single point in our DFT code, 3 runs (202 atoms): 109 to 177 s each on 16 vCPUs (AMD EPYC)."]}